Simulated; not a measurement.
{"formula": "KTbS2", "space_group": "R-3m", "property": "point defect", "of": {"defect": "interstitial H"}, "method": {"name": "HSE06 supercell at one k-point, with the atoms held where r²SCAN+rVV10 left them after a search in PBEsol, and corrected for its size", "program": "VASP 6.6.1, with our DFT code for the band gap and the permittivities, and pydefect 0.10.1 for the correction", "known_error": "Hydrogen's levels were 0.09 eV from measured ones on average in eight semiconductors, though in wide gaps it came out deep where a shallow state is also seen."}, "notes": ["Charges from +1 to −1 were calculated, in a supercell of 48 atoms whose images lie 11.1 Å apart. There, at one mean-value k-point, away from Γ, VASP relaxed ten defect structures with PBEsol, and then, with r²SCAN+rVV10, the best at each charge that the defect held. A relaxation stops, often at its first step in the second functional, once it is predicted to gain under 4 meV more in the first or 8 meV in the second, and that gain is counted. One that runs out of steps may have up to 50 meV left. The size correction (after Kumagai and Oba) uses a static permittivity of 7.0 to 13.4 by axis.", "Only its likeliest places were calculated, so a lower one may have been missed. Only the nearest neighbours are listed, so longer bonds may be left out.", "The remaining notes are on the crystal's structure and ground state.", "Tb is calculated as trivalent, with its 4f electrons held in the core, so their moment and levels are left out. Its PAW file is pslibrary's, regenerated with an added f projector that was set by agreement with VASP.", "The gap in r²SCAN+rVV10 is usually too narrow, but the 4f levels that are left out, above all Pr's and Tb's, can really lie inside a wide gap, and make the real one narrower still."], "caution": "Some of these results are doubtful; see the notes after them.", "structure": {"cell": {"a": 4.037, "c": 21.801}, "sites": [["K", "3a", 0, 0, 0], ["Tb", "3b", 0, 0, 0.5], ["S", "6c", 0, 0, 0.2351]], "relaxed_in": "r²SCAN+rVV10", "starting_structure": "a measured one from the Crystallography Open Database"}, "values": {"host_band_gap_eV": 3.2, "stable_charges": [1, -1], "transition_levels": [{"charges": "+1/-1", "above_valence_band_eV": 2.12, "below_conduction_band_eV": 1.07}]}, "ground_state": {"method": "r²SCAN+rVV10", "program": "our DFT code", "energy_above_hull_meV_per_atom": 0, "magnetic_order_without_4f_moments": "none"}, "notes_on_the_results": {"notes": ["VASP then ran HSE06 on four of the defect's structures and on the perfect cell, with the atoms held. Those are the states that were stable in r²SCAN or might become so, and the hybrid hasn't tested any other charge. The valence-band top is the perfect cell's highest level, moved by r²SCAN's step from its k-point to the true top, and the gap of 3.2 eV is HSE06's by our DFT code. The 4f electrons of Tb are held in the core, so any band edge, level or trapping that they would bring is left out.", "As the Fermi level rises through the gap, the defect's charge goes from +1 to −1. (+1/−1) lies 2.12 eV above the valence-band top and 1.07 eV below the conduction-band bottom. It takes more than one electron at once (negative U), and there the charge 0 lies 0.69 eV higher.", "Counting from the valence-band top, the study from r²SCAN+rVV10's energies, in the same gap, has (+1/−1) at 2.03 eV.", "At a charge of +1, it has 1 S at 1.38 Å. At a charge of −1, it has 3 Tb at 2.23 Å and 4 S at 2.51 to 2.63 Å.", "HSE06 often makes so wide a gap too narrow, by a few tenths of an eV or, in the widest, by over 2 eV, so levels may lie further from one edge or both than is given, and one just inside the true gap may be missed."]}, "run_times": {"this_property": ["Our DFT code, r²SCAN single point, 2 runs (4 atoms): 6 s (108 k-points) and 8 s (400 k-points) on 4 vCPUs (AMD EPYC).", "Our DFT code, r²SCAN single point with band energies, 3 runs (4 atoms): from 5 s (108 k-points, bands at 8 k-points) to 7 s (196 k-points, bands at 4 k-points) on 4 vCPUs (AMD EPYC), summing to 19 s.", "Our DFT code, HSE06 single point (4 atoms, 108 k-points): 12 s on 16 vCPUs (AMD EPYC).", "Our DFT code, r²SCAN DFPT Γ-point phonons, permittivity and Born charges with their ground state (4 atoms, 108 k-points, 256-point k-mesh for the field's response in a reduced basis, 400-point k-mesh for the sum of the electric susceptibility): 2.7 min on 4 vCPUs (AMD EPYC).", "pydefect, finite-size charge corrections, 20 runs: 2 to 3 s each on 4 vCPUs, summing to 48 s.", "Its runs, timed or not, include those on the perfect crystal, and the semilocal search for the defect's structures."]}}